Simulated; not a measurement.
{"formula": "AuSn5Te4", "space_group": "I4/mmm", "property": "optical response and colour of a metal", "method": {"name": "r²SCAN+rVV10", "program": "dft", "known_error": "In our tests on 21 metals, its reflectance near 633 nm missed the measured one by 4 percentage points in the median, but by 19 to 28 in copper, TiN and AuAl₂, and in an earlier test by 38 in VN."}, "notes": ["The spectrum is that of independent particles, without local fields or spin–orbit coupling. The free electrons' damping isn't calculated, but taken as 0.1 eV. The transitions between bands are smeared by 0.1 eV, and their lifetimes, which would smooth peaks and dips, are left out.", "A reflectance is a flat surface's at normal incidence, and the colour is that of its mirror reflection in daylight. They and ε are means over polarisations. The film is free-standing and has that mean ε, and the sunlight is AM1.5G. The sphere is far smaller than the wavelength, and a value for a range is a mean over photon energy. The dip is the lowest clear local minimum from 390 to 750 nm, and its place is only rough.", "The lowest plasmon is taken as the first energy at which ε₁ rises through zero with an ε₂ under 2, or under 5 if that zero is sharp. The strongest peak of energy loss can lie far higher. Over 8 eV ε₁ often grazes zero, so the plasmon can be many eV wide, and another zero could have counted. Its energy hasn't been tested against measurement."], "structure": {"cell": {"a": 4.362, "c": 30.919}, "sites": [["Au", "2a", 0, 0, 0], ["Sn", "2b", 0, 0, 0.5], ["Sn", "4e", 0, 0, 0.0892], ["Sn", "4e", 0, 0, 0.2981], ["Te", "4e", 0, 0, 0.1975], ["Te", "4e", 0, 0, 0.3984]], "relaxed_in": "r²SCAN+rVV10", "starting_structure": "a calculated one from the Alexandria database"}, "values": {"unscreened_plasma_energy_of_free_electrons_eV": 4.22, "least_unscreened_plasma_energy_over_polarisations_eV": 4.13, "polarisation_of_plasmon_and_onset": "none, as they are those of the mean ε", "lowest_plasmon_eV": 14.75, "interband_onset_eV": null, "reflectance_percent": {"450 nm": 68, "550 nm": 67, "633 nm": 71, "650 nm": 72}, "permittivity_at_633_nm": {"ε1": -17, "ε2": 29}, "dip_in_reflectance": {"wavelength_nm": 550, "reflectance_percent": 67}, "interband_ε2": {"0.5 eV": 41, "0.75 eV": 58, "1 eV": 55, "1.25 eV": 54, "1.5 eV": 51, "2 eV": 27, "3 eV": 14, "5 eV": 3.7}, "plasmonic_quality_−ε1/ε2_at_633_nm": 0.59, "colour_CIELAB": {"L*": 86, "a*": 2, "b*": 0, "C*": 2}, "sunlight_absorbed_by_an_opaque_piece_percent": 31, "daylight_through_a_10_nm_film_percent": 15, "width_of_hyperbolic_range_eV": 0.0, "absorption_of_a_small_sphere_in_water_um2_per_um3": {"400 to 700 nm": 11, "700 to 1350 nm": 2.5}, "mean_interband_ε2_from_800_to_2500_nm": 53}, "ground_state": {"method": "r²SCAN+rVV10", "program": "dft", "energy_above_hull_meV_per_atom": 63, "magnetic_order": "none"}, "notes_on_the_results": {"notes": ["The free electrons' plasma energy is 4.22 eV (4.1 across c and 4.4 along c). The mean ε₁ first rises through zero at 0.56 eV, but with an ε₂ of 51 that is too damped to count as a plasmon. The lowest zero that is sharp, or has little loss, is the plasmon at 14.75 eV.", "Up to 8 eV, the mean ε₂ of the transitions between bands has local peaks of 60 at 0.9 eV and 4.6 at 6.9 eV. It is already over 1 at 0.3 eV, the lowest energy that is looked at, so no onset is given. A clear window, in which it stays under 1 just above the plasmon, is looked for only where the plasmon lies under 5 eV.", "At 633 nm, depending on the polarisation, it reflects 73% across c and 67% along c, a contrast of 6 points.", "The absorption of a small sphere of it in water has no strong, clear peak between 0.5 and 5 eV, but rises to 141 μm² per μm³ by 5 eV. The sphere's plasmon needs ε₁ near −3.5 and a small ε₂.", "From 0.82 eV to 1.59 eV, ε₁ is negative for one polarisation and positive for another, and that is the widest of several such stretches. But to count as hyperbolic it has to be larger in size than ε₂ in both, and no such range is 0.05 eV wide. Within that stretch it comes nearest at 1.21 eV, where ε is 19 + 53i across c and −21 + 60i along c."]}, "run_times": {"this_property": ["r²SCAN+rVV10 single point with independent-particle optics (10 atoms, 200 k-points, 158 bands, k·p interpolation between the k-points): 2.2 min on 4 vCPUs (AMD EPYC)."]}}